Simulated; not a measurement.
{"formula": "Cs2Cr2USe6", "space_group": "C2/m", "property": "lattice thermal conductivity", "of": {"temperature_K": 600}, "method": {"name": "the phonons' Boltzmann equation with three-phonon, four-phonon and isotope scattering but none by spins, and wave-like tunnelling between branches, on forces from r²SCAN+rVV10", "program": "The DFT code, phono3py 4.13 and FourPhonon 1.3, with our own scripts for the force constants", "known_error": "In our test of r²SCAN near 300 K on 7 crystals with such strongly damped phonons, it was typically a factor of 1.4 from the measured value, and mostly too low. None of those was a metal or a magnet, or held hydrogen."}, "notes": ["The crystal is taken as perfectly ordered, and any mixing of its elements on one kind of site, as in a solid solution, would usually lower the conductivity, and greatly if their masses differ widely.", "The conductivity is a mean over directions, for the perfect lattice as it is at 0 K, whether or not that survives to this temperature.", "The forces are those of the antiferromagnetic state that was calculated, at 0 K. Heat that the spins carry is left out, and so is their scattering of phonons. That scattering would lower the lattice's part, above all where the spins are disordered. In our test at 300 K, MnF₂, MnO and MnTe, and NiO and Fe₂O₃ with a U, came out at 0.7 to 1.4 times their measured conductivities, but Cr₂O₃ at 3.4 times.", "The strongest bonds set the cubic forces' share, which says little of a loosely held atom.", "The carriers' medians are weighted by the heat that each mode carries, and that of the free path needn't be the product of the other two. These medians follow whichever modes still carry the heat, so more scattering can raise them.", "The carriers' speed along a direction is only its part that way, and the figures that name no direction are of the mean.", "Branches are counted from the lowest at each wavevector.", "The phonons' mesh has 770 wavevectors, and a listed mode's share of the heat is that of all its equivalent wavevectors together. The modes nearest Γ also stand for the longer waves that the mesh misses, so their shares, and those of the lowest frequencies, depend on the mesh.", "Tunnelling between branches is in the conductivity, and is left out of the shares of the heat and of the medians.", "An element's sites are numbered in the order in which the structure lists them.", "The heat capacity and the diffusivity too are the vibrations' alone.", "Wavevectors q are in the reciprocal axes of the conventional cell. After ≡ comes the shortest equivalent one.", "The vibrations are calculated without spin–orbit coupling, which can shift them with such heavy atoms.", "The remaining notes are on the crystal's structure and ground state.", "A partly filled 5f shell has several states in r²SCAN, and a calculation can end in one that is up to 0.1 eV per atom above the lowest, with another gap and another ranking of the magnetic orders.", "The ground state's moments on uranium are the spins alone, without the orbital moments that spin–orbit coupling brings. The real moments on uranium, and their order, may be quite different, or they may vanish.", "r²SCAN puts the filled 5f levels of uranium too high and the empty ones too low, so the real gap may be much wider than r²SCAN's.", "The ground state's band edges weren't searched for again with spin–orbit coupling, so its gap with that may be too wide. The ground state's two gaps alone don't show whether spin–orbit coupling has inverted the bands.", "With spin–orbit coupling a gap in r²SCAN+rVV10 is usually too narrow, unless the bands are inverted, so it needn't be nearer the real one than the gap without.", "r²SCAN+rVV10 can choose the wrong magnetic order, or give one to a crystal that really has none."], "caution": "Some of these results are doubtful; see the notes after them.", "structure": {"cell": {"a": 6.642, "b": 11.573, "c": 8.699, "beta": 103.66}, "sites": [["Cs", "4g", 0, 0.1626, 0], ["Cr", "4h", 0, 0.3338, 0.5], ["U", "2c", 0, 0, 0.5], ["Se", "4i", 0.3106, 0, 0.3236], ["Se", "8j", 0.2339, 0.1793, 0.6721]], "relaxed_in": "r²SCAN+rVV10", "starting_structure": "a calculated one from the Alexandria database"}, "values": {"conductivity_W_per_m_K": 0.72, "conductivity_by_axis_W_per_m_K": {"a": 0.9, "b": 0.83, "c": 0.46}, "principal_conductivities_W_per_m_K": [0.44, 0.83, 0.9], "isotopically_pure_conductivity_W_per_m_K": 0.72, "conductivity_in_100_nm_grains_W_per_m_K": 0.62, "conductivity_by_axis_within_one_100_nm_grain_W_per_m_K": {"a": 0.75, "b": 0.73, "c": 0.39}, "frequency_below_which_heat_is_carried_in_100_nm_grains_cm-1": {"50%": 35, "90%": 113}, "percent_of_heat_by_the_lowest_three_branches_in_100_nm_grains": 65, "lattice_thermal_diffusivity_mm2_per_s": 0.52, "isochoric_heat_capacity_MJ_per_m3_K": 1.39, "heat_carriers": {"median_free_path_nm": 9.0, "median_speed_km_per_s": 1.7, "median_lifetime_ps": 4.7, "percent_of_heat_capacity_that_carries_half_the_heat": 1.0}, "heat_carriers_along_the_best_direction": {"median_speed_km_per_s": 1.3, "median_lifetime_ps": 4.6, "percent_of_heat_capacity_that_carries_half_the_heat": 0.7}, "heat_carriers_along_the_worst_direction": {"median_speed_km_per_s": 1.2, "median_lifetime_ps": 6.3, "percent_of_heat_capacity_that_carries_half_the_heat": 0.37}, "frequency_below_which_heat_is_carried_cm-1": {"50%": 30, "90%": 103}, "percent_of_heat_by_frequency_cm-1": {"0 to 20": 29, "20 to 40": 34, "40 to 60": 15, "60 to 80": 5, "80 to 100": 5, "100 to 120": 4, "120 to 140": 2, "over 140": 5}, "percent_of_heat_by_branch": {"1": 22, "2": 24, "3": 24, "4": 4, "5": 4, "6": 1, "7 to 33": 20}, "modes_that_carry_the_most_heat": [{"branch": 3, "at": "q = (1/11, 0, 0)", "equivalent_wavevectors": 2, "frequency_cm-1": 16, "speed_km_per_s": 3.4, "lifetime_ps": 49, "percent_of_heat": 4.6}, {"branch": 3, "at": "q = (0, 1/5, 0)", "equivalent_wavevectors": 2, "frequency_cm-1": 21, "speed_km_per_s": 3.5, "lifetime_ps": 22, "percent_of_heat": 3.1}, {"branch": 2, "at": "q = (1/11, 1/5, 0)", "equivalent_wavevectors": 4, "frequency_cm-1": 14, "speed_km_per_s": 2.3, "lifetime_ps": 21, "percent_of_heat": 2.0}, {"branch": 3, "at": "q = (1/11, 1/5, 0)", "equivalent_wavevectors": 4, "frequency_cm-1": 27, "speed_km_per_s": 3.4, "lifetime_ps": 8.2, "percent_of_heat": 1.8}, {"branch": 2, "at": "q = (1/11, 0, −1/7)", "equivalent_wavevectors": 2, "frequency_cm-1": 13, "speed_km_per_s": 2.1, "lifetime_ps": 38, "percent_of_heat": 1.6}, {"branch": 1, "at": "q = (0, 1/5, 1/7)", "equivalent_wavevectors": 4, "frequency_cm-1": 13, "speed_km_per_s": 2.1, "lifetime_ps": 20, "percent_of_heat": 1.6}, {"branch": 3, "at": "q = (0, 0, 1/7)", "equivalent_wavevectors": 2, "frequency_cm-1": 19, "speed_km_per_s": 3.3, "lifetime_ps": 14, "percent_of_heat": 1.6}, {"branch": 3, "at": "q = (0, 1/5, 1/7)", "equivalent_wavevectors": 4, "frequency_cm-1": 26, "speed_km_per_s": 3.3, "lifetime_ps": 6.4, "percent_of_heat": 1.3}], "heat_capacity_weighted_anharmonic_linewidth_percent_of_frequency": 4.1, "cubic_forces_at_classical_thermal_displacements_percent_of_harmonic": 27, "four_phonon_percent_of_heat_carrying_phonons_scattering": 14, "tunnelling_percent_of_conductivity": 19}, "ground_state": {"method": "r²SCAN+rVV10", "program": "dft", "energy_above_hull_meV_per_atom": 19, "magnetic_order": "antiferromagnetic"}, "notes_on_the_results": {"notes": ["The force constants were fitted to the forces in 64 randomly displaced supercells, with Born charges found by perturbation theory with PBEsol+U, on the crystal as relaxed in that, with a U of 2.8 eV on Cr and 4 eV on uranium.", "The direction of the lowest principal value lies 3° from the normal to a and b.", "The conductivity would be 15% higher without four-phonon scattering, and unchanged in the relaxation-time approximation.", "Our own correction for the longest sound waves, which phono3py's mesh samples poorly, gives 10% of the conductivity.", "The grains' walls are taken to scatter every phonon. The conductivity in grains includes 0.14 W/(m K) of tunnelling, which was calculated again with the walls' scattering added to the modes' widths. The values by axis within one grain include tunnelling.", "Tunnelling isn't calculated again for the mean values without four-phonon scattering and with one isotope of each element, but is held at 0.14 W/(m K).", "By the fitted force constants, the lowest optical mode at Γ is 45 cm⁻¹, moving the atoms mostly along b, with 73% of its kinetic energy on Cs and 18% on Se (14% on Se2); and the lowest mode of the waves that double the cell, at the zone-boundary point q = (1, 0, 0) ≡ (0, 1, 0), is 19 cm⁻¹, with 75% of its kinetic energy on Cs and 21% on Se (20% on Se2). Under 40 cm⁻¹ the fit can be off by tens of cm⁻¹, and can hide a weak instability. A mode can be low because its atoms are heavy, so these shares needn't show which atom is held most loosely.", "At 600 K its phonons are strongly damped. Heat then also shifts their frequencies, which is left out, and can change the value by a third or more.", "The fitted force constants give no imaginary phonon.", "Its stability wasn't tested further by a spectrum from frozen waves."]}, "run_times": {"this_property": ["Drawing of randomly displaced supercells: 1 s on 4 vCPUs (AMD EPYC).", "r²SCAN+rVV10 single point, 68 runs (spin-polarised): from 1.7 min (66 atoms, 3 k-points) to 23 min (110 atoms, 3 k-points) on 16 vCPUs (Intel Xeon), summing to 8.8 h.", "PBEsol+U single point, with its SCF unconverged (22 atoms, 16 k-points, spin-polarised): 8.9 min on 4 vCPUs (Intel Xeon).", "PBEsol+U single point, 2 runs (22 atoms, spin-polarised): 3.3 min (16 k-points) and 7.1 min (96 k-points) on 16 vCPUs (Intel Xeon).", "PBEsol+U single point, 3 runs (22 atoms, spin-polarised): from 87 s (12 k-points, light settings) to 3.0 min (16 k-points) on 4 vCPUs (Intel Xeon), summing to 6.0 min.", "PBEsol+U search for the lowest filling of the orbitals, 2 runs (22 atoms, 9 k-points, spin-polarised, light settings): 2.7 to 18 min each on 4 vCPUs (Intel Xeon).", "PBEsol+U relaxation, 3 runs (22 atoms, spin-polarised): from 10 min (40 k-points, 5 steps) to 18 min (30 k-points, 6 steps) on 16 vCPUs (Intel Xeon), summing to 40 min.", "PBEsol+U single point with band energies, 3 runs (22 atoms, 72 k-points, spin-polarised): from 3.3 min (bands at 51 k-points) to 8.9 min (bands at 131 k-points) on 16 vCPUs (Intel Xeon), summing to 17 min.", "PBEsol+U DFPT permittivity and Born charges with their ground state (22 atoms, 40 k-points, spin-polarised): 24 min on 32 vCPUs (Intel Xeon).", "phono3py and FourPhonon, phonon Boltzmann transport with three-phonon scattering and randomly sampled four-phonon processes, after a fit of force constants to given forces (11 atoms, 770 three-phonon q-points): 6.2 min on 16 vCPUs (Intel Xeon).", "Together these used 175 vCPU-hours."]}}